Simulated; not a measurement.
{"material": "ZrO2 with Ca on 3.12% of the cation sites and compensating vacancies on 1.56% of the O sites, as a (111) film at 0% biaxial strain", "series": ["Fluorite oxides with 1 Ca on cation sites and 1 anion vacancy, in a cell of 32 formula units, as a (111) film at 0% strain: the host changes", "ZrO2 with 1 X on cation sites and 1 anion vacancy, in a cell of 32 formula units, as a (111) film at 0% strain: the element X changes", "ZrO2 with n Ca on cation sites and n anion vacancies, in a cell of 32 formula units, as a (111) film at 0% strain: the number n changes", "ZrO2 with 1 Ca on cation sites and 1 anion vacancy, in a cell of 32 formula units, as a (111) film: the strain changes"], "method": "Plane-wave PAW DFT in our DFT code, with static nuclei, in a neutral periodic cell of 32 formula units, Zr31CaO63. Structures were searched with the learned potential PET-MAD, which also proposed the steps, and relaxed on r²SCAN+rVV10's forces at the k-point (¼, ¼, ¼). Values in r²SCAN, PBEsol and LDA are each relaxed again in that functional, on its own lattice, and HSE06's are single points on the r²SCAN+rVV10 structures. Energies, gaps and charges are taken on four k-points that include Γ, after a search for lower electronic states, which also tries spin in the main method, and in the others if the gap is narrow. A gap is between the last filled and the first empty level there, a defect's included. The smooth cutoff is centred at 570 eV, or 510 eV in HSE06. The film is a bulk cell with no surfaces, whose plane is held at this strain from the same composition's stress-free polar phase (positive is tensile). It can stretch and shear out of that plane. The polar phase's long axis is a, its polar and spacer layers alternate along b, and its polar axis is c. Space groups are those of the pure oxides. Each phase was tested for a plateau by relaxing its atoms further, towards 0.001 eV/Å, and then its cell if they moved, and any fall of over 0.5 meV per formula unit was kept. The cations are in one fixed quasi-random arrangement. Coordinations are Hoppe's effective ones, with their weighted bond lengths. PET-MAD tried each compensating vacancy or guest anion on each site in turn, separately in each stress-free phase. The search for the tetragonal phase leans against forms in which Hf and Zr lose their eighth bond, and of two searches for a sevenfold phase, one that keeps it whole is preferred to one that half collapses. Each rival phase is clamped to the same plane, in the lowest of the orientations that fit it best. The polar phase has the film's named orientation, and is listed again in its own lowest one, which is the fair match for its rivals. Lattices are in the first one's axes. The orientations that are tried follow the pure phase's shape and symmetry, so with dopants or vacancies an untried one can lie lower. Only a second search, over more orientations, found the monoclinic phase. The first search's cell relaxed to a structure nearer to the tetragonal phase, and ended 39.4 meV per formula unit lower in r²SCAN+rVV10. The other methods keep the main one's orientations, which needn't be their lowest, as the functionals differ in how far they favour a denser one. A phase that wasn't found may last in an orientation that fits less well. Two cells' levels are lined up by the mean electrostatic potential at their O atoms. There is no vibrational, surface or interface energy.", "known_errors": ["The checks against measurements give mean differences, for r²SCAN+rVV10 unless another method is named. Our marks were set beforehand. A value's is in brackets, and changes between compositions or stresses have to be within 50% of their size, with 80% going the right way.", "The polar phase's lattice constants, against measured ones of HfO2 with Ce, Y or Zr and of ZrO2: 0.6% off on 16 values (mark 1%). This met our marks.", "The HSE06 gap, against a film of Hf0.5Zr0.5O2: 6% too high on 1 value (mark 10%). This met our marks.", "The tetragonal phase's energy over the monoclinic's at 0 K, against the heats of that change in hot HfO2 and ZrO2: 28% too high on 2 values (mark 30%); the change is 98% off. This missed our marks.", "Whether the dopants with which one lab found a high remanent polarisation (Y, La, Sr, Ba, Nd, Sm and Er) favour polar over monoclinic HfO2, at 6.25%, more than those with a low one (Al, Ga, In, Mg, Co and Ni): 42 of 42 pairs go the right way. This met our marks. The order within either group wasn't tested.", "Which way HfO2's phases move with more Y, Sr, Ba, Mg or Ce, against experiment: 5 of 6 go the right way. This met our marks. The wrong one is Mg's.", "Other dopants weren't checked, nor the effects of vacancies or strain.", "VASP's r²SCAN+rVV10 differs by 6% on 23 energies (of 36 meV per formula unit on average).", "In undoped crystals, on 33 energies (of 47 meV per formula unit on average), the differences from the RPA are 6% for r²SCAN+rVV10, 33% for r²SCAN, 13% for PBEsol, 35% for LDA and 50% for HSE06.", "A doped cell's stress-free phases are searched twice, the second time harder. So a lower form may remain.", "Another quasi-random arrangement of the dopants changed 84 energies between phases by 24% on average, and 28 meV per formula unit at most."], "energy_over_the_polar_phase_meV_per_formula_unit": {"monoclinic (P2₁/c)": {"r²SCAN+rVV10": 57.0, "r²SCAN": 57.5, "PBEsol": 51.6, "LDA": 56.7, "HSE06": 62.5, "methods_agree_on_the_sign": "yes"}, "antipolar orthorhombic (Pbca)": {"r²SCAN+rVV10": -11.0, "r²SCAN": -7.6, "PBEsol": -8.6, "LDA": -10.3, "HSE06": -5.1, "methods_agree_on_the_sign": "yes"}, "tetragonal (P4₂/nmc)": {"r²SCAN+rVV10": 14.5, "r²SCAN": 19.4, "PBEsol": 14.7, "LDA": -1.6, "HSE06": 20.9, "methods_agree_on_the_sign": "too close to tell"}, "best-oriented polar": {"r²SCAN+rVV10": 0.0, "r²SCAN": 0.0, "PBEsol": 0.0, "LDA": 0.0, "HSE06": 0.0, "methods_agree_on_the_sign": "too close to tell"}}, "lowest_of_these": {"r²SCAN+rVV10": "antipolar", "r²SCAN": "antipolar", "PBEsol": "antipolar", "LDA": "antipolar", "HSE06": "antipolar"}, "changes": {"from": "ZrO2 with Ca on 3.12% of the cation sites and compensating vacancies on 1.56% of the O sites, stress-free", "the monoclinic (P2₁/c) phase's energy over that of the polar phase in the film's named orientation, in meV per formula unit": {"r²SCAN+rVV10": 85.9, "r²SCAN": 102.3, "PBEsol": 98.3, "LDA": 90.3, "HSE06": 120.4, "methods_agree_on_the_sign": "yes"}, "the antipolar orthorhombic (Pbca) phase's energy over that of the polar phase in the film's named orientation, in meV per formula unit": {"r²SCAN+rVV10": 0.9, "r²SCAN": 1.0, "PBEsol": 0.8, "LDA": 0.7, "HSE06": 1.2, "methods_agree_on_the_sign": "too close to tell"}, "the tetragonal (P4₂/nmc) phase's energy over that of the polar phase in the film's named orientation, in meV per formula unit": {"r²SCAN+rVV10": 0.9, "r²SCAN": 0.6, "PBEsol": 1.1, "LDA": 2.7, "HSE06": 1.0, "methods_agree_on_the_sign": "too close to tell"}, "the polar phase's gap, in eV": {"r²SCAN+rVV10": 0.0, "r²SCAN": 0.0, "PBEsol": 0.0, "LDA": 0.0, "HSE06": 0.0, "methods_agree_on_the_sign": "too close to tell"}, "the polar phase's last filled and first empty levels, in eV": {"HSE06": [0.0, 0.0]}}, "phases": {"polar orthorhombic (Pca2₁)": {"search": "PET-MAD relaxed 17 starts, of which 17 kept this phase, and r²SCAN+rVV10 refined 1.", "r²SCAN+rVV10": {"a_b_c_A": [5.273, 5.067, 5.102], "volume_per_cation_site_A3": 34.08, "by_element": {"Ca": {"coordination": 6.0, "bond_A": 2.302, "bader_charge_e": 1.58}, "Zr": {"coordination": 6.7, "bond_A": 2.143, "bader_charge_e": 2.69}, "O": {"coordination": 3.4, "bond_A": 2.145, "bader_charge_e": -1.35}}, "mean_anion_shifts_from_fluorite_A": {"tetragonal_along_a": 0.347, "polar_along_c": 0.275, "antipolar_along_c": 0.269}, "mean_stress_in_the_plane_GPa": 0.1, "rms_shift_from_the_pure_phase_A": 0.09}, "r²SCAN": {"a_b_c_A": [5.288, 5.078, 5.116]}, "PBEsol": {"a_b_c_A": [5.258, 5.057, 5.09]}, "LDA": {"a_b_c_A": [5.214, 5.023, 5.05]}, "gap_eV": {"r²SCAN+rVV10": 3.89, "r²SCAN": 3.95, "PBEsol": 3.49, "LDA": 3.46, "HSE06": 5.02}, "lowest_sites_found": [{"what": "anion vacancy", "bonded_sites": ["Ca", "Zr", "Zr"], "nearest_dopant_A": 2.0}]}, "monoclinic (P2₁/c)": {"search": "PET-MAD relaxed 30 starts, of which 24 kept this phase, and r²SCAN+rVV10 refined 8.", "r²SCAN+rVV10": {"a_b_c_A": [5.086, 5.299, 4.947], "angles_deg": [89.1, 94.0, 89.5], "volume_per_cation_site_A3": 33.24, "by_element": {"Ca": {"coordination": 5.8, "bond_A": 2.269, "bader_charge_e": 1.57}, "Zr": {"coordination": 6.5, "bond_A": 2.126, "bader_charge_e": 2.67}, "O": {"coordination": 3.3, "bond_A": 2.124, "bader_charge_e": -1.34}}, "mean_stress_in_the_plane_GPa": -7.4}, "r²SCAN": {"a_b_c_A": [5.107, 5.311, 4.956], "angles_deg": [89.1, 94.0, 89.4]}, "PBEsol": {"a_b_c_A": [5.074, 5.292, 4.93], "angles_deg": [89.1, 94.0, 89.4]}, "LDA": {"a_b_c_A": [5.022, 5.255, 4.897], "angles_deg": [89.0, 94.1, 89.5]}, "gap_eV": {"r²SCAN+rVV10": 3.96, "r²SCAN": 4.07, "PBEsol": 3.56, "LDA": 3.47, "HSE06": 5.1}, "last_filled_and_first_empty_levels'_shifts_from_the_polar_phase_eV": {"HSE06": [-0.15, -0.08]}, "lowest_sites_found": [{"what": "anion vacancy", "bonded_sites": ["Ca", "Zr", "Zr"], "nearest_dopant_A": 2.1}]}, "antipolar orthorhombic (Pbca)": {"search": "PET-MAD relaxed 22 starts, of which 22 kept this phase, and r²SCAN+rVV10 refined 3.", "r²SCAN+rVV10": {"a_b_c_A": [5.272, 5.049, 5.105], "angles_deg": [90.2, 90.0, 90.2], "volume_per_cation_site_A3": 33.97, "by_element": {"Ca": {"coordination": 6.0, "bond_A": 2.309, "bader_charge_e": 1.58}, "Zr": {"coordination": 6.7, "bond_A": 2.148, "bader_charge_e": 2.69}, "O": {"coordination": 3.4, "bond_A": 2.149, "bader_charge_e": -1.35}}, "mean_stress_in_the_plane_GPa": 1.2}, "r²SCAN": {"a_b_c_A": [5.283, 5.062, 5.119], "angles_deg": [90.1, 90.0, 90.2]}, "PBEsol": {"a_b_c_A": [5.259, 5.039, 5.092], "angles_deg": [90.2, 90.0, 90.2]}, "LDA": {"a_b_c_A": [5.218, 5.003, 5.052], "angles_deg": [90.2, 89.9, 90.1]}, "gap_eV": {"r²SCAN+rVV10": 4.06, "r²SCAN": 4.13, "PBEsol": 3.63, "LDA": 3.58, "HSE06": 5.19}, "last_filled_and_first_empty_levels'_shifts_from_the_polar_phase_eV": {"HSE06": [-0.1, 0.07]}, "lowest_sites_found": [{"what": "anion vacancy", "bonded_sites": ["Ca", "Zr", "Zr"], "nearest_dopant_A": 2.0}]}, "tetragonal (P4₂/nmc)": {"search": "PET-MAD relaxed 19 starts, of which 19 kept this phase, and r²SCAN+rVV10 refined 3.", "r²SCAN+rVV10": {"a_b_c_A": [5.202, 5.095, 5.096], "angles_deg": [89.7, 90.9, 90.5], "volume_per_cation_site_A3": 33.76, "by_element": {"Ca": {"coordination": 6.7, "bond_A": 2.322, "bader_charge_e": 1.58}, "Zr": {"coordination": 6.6, "bond_A": 2.154, "bader_charge_e": 2.69}, "O": {"coordination": 3.3, "bond_A": 2.158, "bader_charge_e": -1.35}}, "mean_stress_in_the_plane_GPa": 1.0, "rms_shift_from_the_pure_phase_A": 0.1, "share_of_Hf_and_Zr_with_eight_bonds_of_those_that_vacancies_allow": 1}, "r²SCAN": {"a_b_c_A": [5.223, 5.106, 5.107], "angles_deg": [89.8, 90.8, 90.4]}, "PBEsol": {"a_b_c_A": [5.182, 5.083, 5.084], "angles_deg": [89.8, 90.9, 90.6]}, "LDA": {"a_b_c_A": [5.124, 5.046, 5.046], "angles_deg": [89.8, 91.1, 90.7]}, "gap_eV": {"r²SCAN+rVV10": 4.37, "r²SCAN": 4.41, "PBEsol": 3.9, "LDA": 3.85, "HSE06": 5.52}, "last_filled_and_first_empty_levels'_shifts_from_the_polar_phase_eV": {"HSE06": [-0.1, 0.4]}, "lowest_sites_found": [{"what": "anion vacancy", "bonded_sites": ["Ca", "Zr", "Zr", "Zr"], "nearest_dopant_A": 2.1}]}, "best-oriented polar": {"search": "PET-MAD relaxed 22 starts, of which 22 kept this phase, and r²SCAN+rVV10 refined 2.", "r²SCAN+rVV10": {"a_b_c_A": [5.273, 5.067, 5.102], "volume_per_cation_site_A3": 34.08, "by_element": {"Ca": {"coordination": 6.0, "bond_A": 2.302, "bader_charge_e": 1.58}, "Zr": {"coordination": 6.7, "bond_A": 2.143, "bader_charge_e": 2.69}, "O": {"coordination": 3.4, "bond_A": 2.145, "bader_charge_e": -1.35}}, "mean_stress_in_the_plane_GPa": 0.1}, "r²SCAN": {"a_b_c_A": [5.288, 5.078, 5.116]}, "PBEsol": {"a_b_c_A": [5.258, 5.057, 5.09]}, "LDA": {"a_b_c_A": [5.214, 5.023, 5.05]}, "gap_eV": {"r²SCAN+rVV10": 3.89, "r²SCAN": 3.95, "PBEsol": 3.49, "LDA": 3.46, "HSE06": 5.02}, "last_filled_and_first_empty_levels'_shifts_from_the_polar_phase_eV": {"HSE06": [0.0, 0.0]}}, "non-polar orthorhombic (Pbcn)": {"not_found": "It wasn't found without stress, so it wasn't tried as a film."}}, "r²SCAN+rVV10_structure_of_the_polar_phase": {"cell_A": [[10.545, 0.005, -0.001], [0.0, 10.135, -0.001], [0.0, 0.005, 10.204]], "fractional_positions": {"Ca": "0.0121 0.0086 0.0062", "Zr": "0.0169 0.0091 0.4980; 0.9862 0.2412 0.2476; 0.9865 0.2408 0.7508; 0.0150 0.5125 0.0024; 0.0176 0.5045 0.4964; 0.9860 0.7417 0.2532; 0.9913 0.7335 0.7329; 0.2337 0.0099 0.2504; 0.2326 0.0092 0.7518; 0.2626 0.2395 0.9983; 0.2658 0.2403 0.4998; 0.2356 0.5095 0.2485; 0.2354 0.5062 0.7519; 0.2663 0.7448 0.9991; 0.2688 0.7437 0.5001; 0.5164 0.0106 0.9990; 0.5172 0.0101 0.4990; 0.4836 0.2420 0.2495; 0.4847 0.2407 0.7487; 0.5104 0.5047 0.0013; 0.5160 0.5080 0.5019; 0.4834 0.7423 0.2513; 0.4850 0.7427 0.7497; 0.7375 0.0133 0.2458; 0.7374 0.0113 0.7467; 0.7662 0.2425 0.9994; 0.7674 0.2417 0.4997; 0.7352 0.5057 0.2537; 0.7356 0.5084 0.7541; 0.7476 0.7382 0.0114; 0.7640 0.7430 0.5016", "O": "0.1371 0.1495 0.1302; 0.1169 0.1456 0.3766; 0.1343 0.1419 0.6234; 0.1244 0.1555 0.8703; 0.0662 0.4140 0.1798; 0.1846 0.4086 0.4280; 0.0686 0.4095 0.6773; 0.1845 0.4148 0.9335; 0.1339 0.6482 0.1243; 0.1175 0.6434 0.3755; 0.1364 0.6424 0.6227; 0.1105 0.6452 0.8728; 0.0727 0.9074 0.2009; 0.1878 0.9129 0.4380; 0.0644 0.9098 0.6824; 0.1808 0.9001 0.9206; 0.3856 0.1060 0.1241; 0.3675 0.1071 0.3755; 0.3856 0.1065 0.6249; 0.3678 0.1037 0.8753; 0.3185 0.3427 0.1796; 0.4347 0.3406 0.4314; 0.3177 0.3408 0.6799; 0.4327 0.3395 0.9276; 0.3842 0.6066 0.1268; 0.3666 0.6069 0.3759; 0.3859 0.6063 0.6263; 0.3632 0.6082 0.8758; 0.3216 0.8436 0.1775; 0.4352 0.8423 0.4279; 0.3190 0.8409 0.6793; 0.4386 0.8413 0.9294; 0.6320 0.1451 0.1238; 0.6180 0.1437 0.3732; 0.6346 0.1454 0.6235; 0.6152 0.1432 0.8744; 0.5670 0.4082 0.1802; 0.6833 0.4090 0.4307; 0.5691 0.4109 0.6831; 0.6845 0.4146 0.9324; 0.6298 0.6401 0.1316; 0.6150 0.6447 0.3795; 0.6372 0.6436 0.6300; 0.6100 0.6420 0.8797; 0.5766 0.9030 0.1718; 0.6856 0.9090 0.4254; 0.5702 0.9087 0.6766; 0.6980 0.9102 0.9264; 0.8761 0.1174 0.1298; 0.8683 0.1051 0.3759; 0.8856 0.1077 0.6234; 0.8618 0.1157 0.8699; 0.8190 0.3467 0.1773; 0.9330 0.3410 0.4267; 0.8167 0.3436 0.6772; 0.9295 0.3535 0.9226; 0.8800 0.6089 0.1254; 0.8647 0.6076 0.3765; 0.8856 0.6018 0.6244; 0.8662 0.6430 0.8776; 0.8297 0.8505 0.1624; 0.9345 0.8373 0.4347; 0.8224 0.8420 0.6820"}}, "run_times": ["one phase's search with PET-MAD, and its r²SCAN+rVV10 relaxations in our DFT code, 10 runs (95 atoms): 512 to 3,017 s each on 4 vCPUs (AMD EPYC).", "tighter r²SCAN+rVV10 relaxations of the phases in our DFT code, 6 runs (95 atoms): 41 to 123 s each on 8 vCPUs (AMD EPYC, Intel Xeon).", "one phase's r²SCAN+rVV10 relaxations in our DFT code as a clamped film, with starts and steps from PET-MAD, 6 runs (95 atoms): 155 to 576 s each on 8 vCPUs (AMD EPYC).", "r²SCAN+rVV10 single points in our DFT code, with a search for lower electronic states and Bader charges (95 atoms): 1,100 s on 8 vCPUs (AMD EPYC).", "the phases, bands and saddle relaxed again in r²SCAN, in our DFT code, with steps from PET-MAD, 2 runs (95 atoms): 121 to 1,749 s each on 8 vCPUs (AMD EPYC, Intel Xeon).", "tighter r²SCAN relaxations of the phases in our DFT code, 2 runs (95 atoms): 45 to 159 s each on 8 vCPUs (AMD EPYC, Intel Xeon).", "r²SCAN single points in our DFT code, with a search for lower electronic states (95 atoms): 452 s on 8 vCPUs (AMD EPYC).", "the phases, bands and saddle relaxed again in PBEsol, in our DFT code, with steps from PET-MAD, 2 runs (95 atoms): 46 to 992 s each on 8 vCPUs (AMD EPYC, Intel Xeon).", "tighter PBEsol relaxations of the phases in our DFT code, 2 runs (95 atoms): 42 to 119 s each on 8 vCPUs (AMD EPYC).", "PBEsol single points in our DFT code, with a search for lower electronic states (95 atoms): 104 s on 8 vCPUs (AMD EPYC).", "the phases, bands and saddle relaxed again in LDA, in our DFT code, with steps from PET-MAD, 2 runs (95 atoms): 107 to 945 s each on 8 vCPUs (AMD EPYC).", "tighter LDA relaxations of the phases in our DFT code, 2 runs (95 atoms): 60 to 136 s each on 8 vCPUs (AMD EPYC, Intel Xeon).", "LDA single points in our DFT code, with a search for lower electronic states (95 atoms): 109 s on 8 vCPUs (AMD EPYC).", "HSE06 single points in our DFT code, with a search for lower electronic states (95 atoms): 2,143 s on 16 vCPUs (Intel Xeon).", "HSE06 single points in our DFT code, with a search for lower electronic states (95 atoms): 60 s on one H100."]}